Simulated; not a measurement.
{"formula": "AlF3", "space_group": "Im-3", "property": "Seebeck coefficient against doping and temperature", "of": {"carriers": "electrons"}, "method": {"name": "Boltzmann equation at a constant relaxation time, on r²SCAN's bands with spin–orbit coupling", "program": "The DFT code and BoltzTraP2 26.3.1", "known_error": "In our only tests with gaps over 1 eV in r²SCAN, on three oxides and TiCoSb, whose gaps reach 2.2 eV, it fell short of all 14 measured coefficients, typically by a third."}, "notes": ["BoltzTraP2 interpolated the bands from 61 k-points that symmetry leaves distinct, and misses further points near the edges by about 1 meV.", "Each mass is that of one parabolic band with as many electrons and the same conductivity or Seebeck coefficient.", "While one sign of carrier conducts, the coefficient depends on how the relaxation time changes with energy, and not on its length. The second set of values has scattering in proportion to the density of states, which in doped crystals missed measurements by more, nearly always falling short, and sometimes had the wrong sign.", "The highest power factor is sought among the dopings of 10¹⁷ to 10²¹ per cm³ that give the coefficient the carriers' own sign, and leave the Fermi level within 0.5 eV of the gap.", "Doping only moves the Fermi level in the static crystal's bands, which is crude at 10²¹ per cm³. Phonon drag and polarons are left out, and whether the crystal can be so doped or so heated isn't calculated.", "The remaining notes are on the crystal's structure and ground state.", "The gap of a halide in r²SCAN is typically 25 to 35% too narrow, by our tests."], "caution": "Some of these results are doubtful; see the notes after them.", "structure": {"cell": {"a": 7.064}, "sites": [["Al", "8c", 0.25, 0.25, 0.25], ["F", "24g", 0, 0.2125, 0.2829]], "relaxed_in": "r²SCAN", "starting_structure": "a calculated one from the Open Quantum Materials Database"}, "values": {"net_doping_per_cm3": [1e+18, 1e+19, 1e+20, 1e+21], "seebeck_coefficient_microvolt_per_K": {"300 K": [-418, -226, -75, null], "600 K": [-508, -312, -134, null], "900 K": [-560, -363, -177, null]}, "seebeck_coefficient_with_scattering_by_density_of_states_microvolt_per_K": {"300 K": [-369, -183, -51, null], "600 K": [-461, -266, -99, null], "900 K": [-513, -317, -137, null]}, "conductivity_over_relaxation_time_1e18_per_ohm_m_s": {"300 K": [0.05, 0.5, 4.9, null], "600 K": [0.05, 0.49, 4.9, null], "900 K": [0.049, 0.49, 4.8, null]}, "fermi_level_above_the_conduction_band_bottom_eV": {"300 K": [-0.06, 0.01, 0.14, null], "600 K": [-0.17, -0.05, 0.12, null], "900 K": [-0.31, -0.13, 0.09, null]}, "conductivity_mass_in_electron_masses": {"300 K": [0.56, 0.56, 0.57, null], "600 K": [0.57, 0.57, 0.58, null], "900 K": [0.58, 0.58, 0.58, null]}, "seebeck_mass_in_electron_masses": {"300 K": [0.55, 0.56, 0.56, null], "600 K": [0.56, 0.56, 0.56, null], "900 K": [0.56, 0.56, 0.56, null]}, "highest_power_factor_over_relaxation_time_1e10_W_per_m_K2_s": {"300 K": 3.1, "600 K": 8.7, "900 K": 16}, "doping_at_that_power_factor_per_cm3": {"300 K": 4e+19, "600 K": 1e+20, "900 K": 2e+20}, "seebeck_coefficient_at_that_power_factor_microvolt_per_K": {"300 K": -131, "600 K": -131, "900 K": -132}, "gap_of_these_bands_eV": 8.95}, "ground_state": {"method": "r²SCAN", "program": "dft", "energy_above_hull_meV_per_atom": 0, "magnetic_order": "none"}, "notes_on_the_results": {"notes": ["The bands have a gap of 8.95 eV, against a gap of 8.95 eV without spin–orbit coupling.", "Within 0.3 eV of their bottom, the conduction bands have minima at Γ (one valley).", "A null Seebeck coefficient at one doping is where the Fermi level would lie over 0.5 eV beyond the gap, which wasn't calculated."]}, "run_times": {"this_property": ["r²SCAN+SOC single point with band energies, 3 runs (16 atoms, 4×4×4 k-mesh): from 4 s (bands at 11 k-points) to 26 s (bands at 60 k-points) on 16 vCPUs (Intel Xeon), summing to 42 s.", "BoltzTraP2, band interpolation and Boltzmann transport (16 atoms, 16 bands, 61 irreducible k-points): 8 s on 4 vCPUs (AMD EPYC).", "BoltzTraP2, band interpolation and search for valleys (16 atoms, 16 bands, 61 irreducible k-points): 3 s on 4 vCPUs (AMD EPYC).", "Together these used 12 vCPU-minutes."]}}